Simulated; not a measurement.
{"formula": "MnPd12Ga3", "space_group": "P4/mmm", "property": "relaxed structure and formation energy", "method": {"name": "r²SCAN", "program": "dft", "known_error": "On magnetic metals in our tests, it missed measured formation enthalpies by 0.08 eV per atom and volumes by 2% on average. Its competing phases and elements may have used any of our builds. Put on one zero, their energies agreed within 0.13 meV per atom in nine of ten, but about one magnetic run in fifty ended in another state."}, "notes": ["A learned potential took the relaxation's first steps, and DFT finished it. No distortion of lower symmetry was looked for, except any that an order of spins or orbitals brings, so the crystal may be unstable against one.", "The hull is built from a list of measured and predicted phases of these elements, in the same method. Most of those were relaxed by a learned potential and then loosely by DFT, which in a few left the potential's cell as it was.", "In our tests the cohesive energies of 22 transition metals missed by 0.4 eV per atom on average, and a compound carries its elements' errors in proportion.", "The states at the Fermi level are averaged over about 0.1 eV.", "A label such as Pd1 counts that element's sites, in the structure's order.", "Our list of phases has no other structure of this formula, so none was compared.", "r²SCAN can give a metal moments that are too large, or that the real one lacks, and can choose the wrong order."], "caution": "Some of these results are doubtful; see the notes after them.", "structure": {"cell": {"a": 3.91, "c": 15.368}, "sites": [["Mn", "1a", 0, 0, 0], ["Pd", "1c", 0.5, 0.5, 0], ["Pd", "1d", 0.5, 0.5, 0.5], ["Pd", "2h", 0.5, 0.5, 0.2497], ["Pd", "4i", 0, 0.5, 0.1262], ["Pd", "4i", 0, 0.5, 0.3748], ["Ga", "1b", 0, 0, 0.5], ["Ga", "2g", 0, 0, 0.2525]], "relaxed_in": "r²SCAN", "before_relaxation": {"source": "a calculated one from the Alexandria database", "space_group": "P4/mmm", "cell": {"a": 3.939, "c": 15.547}, "sites": [["Mn", "1a", 0, 0, 0], ["Pd", "1c", 0.5, 0.5, 0], ["Pd", "1d", 0.5, 0.5, 0.5], ["Pd", "2h", 0.5, 0.5, 0.249], ["Pd", "4i", 0, 0.5, 0.1249], ["Pd", "4i", 0, 0.5, 0.3744], ["Ga", "1b", 0, 0, 0.5], ["Ga", "2g", 0, 0, 0.2516]]}}, "values": {"formation_energy_eV_per_atom": -0.426, "energy_above_hull_meV_per_atom": 45, "cohesive_energy_eV_per_atom": 4.24, "band_gap_eV": 0.0, "states_at_fermi_level_per_eV_per_atom": 0.76, "unenhanced_sommerfeld_coefficient_mJ_per_K2_per_mol_of_atoms": 1.8, "density_g_per_cm3": 10.89, "volume_Å3_per_atom": 14.69, "magnetic_order": "antiferromagnetic", "kind_of_order_is_decided_in_this_method": false, "net_moment_μB_per_formula_unit": 0.0, "dimensions_of_bonding": 3, "is_polar": false, "nearest_neighbours_Å": {"Pd–Ga": 2.71, "Pd–Pd": 2.72, "Mn–Pd": 2.75}, "neighbours": {"Mn": "12 Pd (8 at 2.75 and 4 at 2.77 Å) [cuboctahedron]", "Pd1": "8 Pd at 2.75 Å and 4 Mn at 2.77 Å [cuboctahedron]", "Pd2 and Pd3": "8 Pd at 2.72 to 2.74 Å and 4 Ga at 2.77 Å [cuboctahedron]", "Pd4": "8 Pd (2 at 2.72, 2 at 2.75 and 4 at 2.77 Å), 2 Mn at 2.75 Å and 2 Ga at 2.75 Å [cuboctahedron]", "Pd5": "4 Ga (2 at 2.71 and 2 at 2.74 Å) and 8 Pd (4 at 2.74 and 4 at 2.77 Å) [cuboctahedron]", "Ga1 and Ga2": "12 Pd at 2.71 to 2.77 Å [cuboctahedron]"}, "shortest_distances_of_other_pairs_Å": {"Ga–Ga": 3.8, "Mn–Ga": 3.88, "Mn–Mn": 3.91}, "lowest_mixture_of_other_formulas": [{"formula": "Pd13Ga5", "space_group": "C2/m", "share_of_atoms": 0.675, "formation_energy_eV_per_atom": -0.558, "structure_is_from": "the Materials Project"}, {"formula": "Mn3Pd11", "space_group": "Cmmm", "share_of_atoms": 0.175, "formation_energy_eV_per_atom": -0.321, "structure_is_from": "our own calculations"}, {"formula": "MnPd5", "space_group": "Cmmm", "share_of_atoms": 0.15, "formation_energy_eV_per_atom": -0.261, "structure_is_by_analogy": true}], "energy_above_that_mixture_meV_per_atom": 45}, "notes_on_the_results": {"notes": ["The formation energy is relative to antiferromagnetic δ-Mn (lower in r²SCAN than its usual form), fcc Pd (ferromagnetic in r²SCAN, unlike the real metal; the moments lower that metal by about 10 meV per Pd atom) and α-Ga.", "The magnetic order is undecided, since the lowest states are too close to rank with confidence."]}, "run_times": {"relaxation_and_ground_state": ["The learned potential PET-OMat, first guess at the structure, which DFT may not use (16 atoms): 13 s on 4 vCPUs (AMD EPYC).", "r²SCAN single point, 3 runs (16 atoms, spin-polarised): from 34 s (32 k-points) to 63 s (200 k-points, light settings) on 4 vCPUs (Intel Xeon), summing to 2.5 min.", "r²SCAN single point, 10 runs (spin-polarised): from 10 s (16 atoms, 256 k-points, light settings) to 2.7 min (32 atoms, 576 k-points) on 16 vCPUs, summing to 11 min.", "r²SCAN relaxation (16 atoms, 196 k-points, spin-polarised, 5 steps): 30 s on 16 vCPUs (Intel Xeon).", "r²SCAN single point with band energies (32 atoms, 576 k-points, bands at 77 k-points, spin-polarised): 3.3 min on 16 vCPUs (Intel Xeon).", "Together these used 4.0 vCPU-hours."]}}